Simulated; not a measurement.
{"series": "The residual resistivity of metals with In on sites of the host, about 3 for each 100 of all the crystal's sites", "what_changes": "the host", "about": "These values are gathered from the members' own records, and the series may have further members that aren't given here. A pair of members is compared in the methods that have both. The methods disagree on it if two put it in opposite orders, each by more than any stated margin, and it's otherwise too close to tell if one is within that margin. Signs are counted likewise. A percentage is null where the mean size is within the margin. Agreement between methods doesn't show that they're right.", "quantities": [{"quantity": "the residual resistivity, in µΩ·cm", "methods_and_checks": ["The Kubo–Greenwood formula on plane-wave DFT in VASP, with our own extrapolation from an added scattering rate η to none, in three random supercells of about 200 sites, with their atoms at rest after relaxations by a learned potential and then PBEsol. The cells' scatter leaves a value unsure by several per cent or more, in all the methods alike, so close members' order is unsure. We didn't calculate whether a crystal would hold so much disorder. We compared about 680 of our results with about 3 defects for each 100 sites, in PBEsol, with the dilute limit by another method and program, which they needn't match exactly. In hosts with ample carriers, about 530 defects with no spin gave a median of 0.99 times that limit, with four fifths between 0.78 and 1.22 times, and all between 0.3 and 2.5. Another 70 weak scatterers, whose limit is under 5 µΩ·cm, gave 0.8 to 2.3 times, and 34 that were run with spin 0.2 to 1.9. In semimetals and other hosts with few carriers, 46 gave 0.1 to 3.3 times. That leaves out the cases that we call unresolved and ten whose guests lay in another place, and no larger amount was compared. The functionals share these errors, so their spread is no bound on them. This method narrowly passed its lab check on crystals. r²SCAN (or PBEsol, for three with moments) was off by a factor of 1.32 on average, where our limit for passing is 1.35, against the measured residual resistivities of 21 crystals with 2 to 26% of vacancies or solutes. It gave 0.6 to 1.3 times the measured value, but 3.5 times for one nitride whose perfect crystal is unstable. It put in the right order all ten pairs that differ only in amount, and whose measured values differ by over 20%. None had interstitials or exchanged atoms, and none was of NiAl, TiN, Ru, Mo, Rh or Ir."], "members": [{"member": "Ir (fcc), with 2.9 for each 100 of all its sites", "r²SCAN": 11.7, "PBEsol": 12.1, "LDA": 11.9}, {"member": "Mo (bcc), with 3.0 for each 100 of all its sites", "r²SCAN": 21.9, "PBEsol": 21.3, "LDA": 21.0}, {"member": "Rh (fcc), with 2.9 for each 100 of all its sites", "r²SCAN": 9.5, "PBEsol": 9.9, "LDA": 9.8}, {"member": "Ru (hcp), with 3.1 for each 100 of all its sites", "r²SCAN": 21.2, "PBEsol": 21.6, "LDA": 21.1}, {"member": "Ta (bcc), with 3.0 for each 100 of all its sites", "r²SCAN": 19.8, "PBEsol": 19.1, "LDA": 19.1}, {"member": "W (bcc), with 3.0 for each 100 of all its sites", "note": "Spin–orbit coupling, which these values lack, raised the resistivity of a lone defect of their sort by 42% in our other runs.", "r²SCAN": 30.9, "PBEsol": 26.5, "LDA": 25.3}], "agreement": {"margin": 2.0, "all methods": {"on_each_member's_sign": {"agree": 6, "disagree": 0}, "on_each_pair's_order": {"agree": 12, "disagree": 0, "too_close_to_tell": 3}}, "PBEsol against r²SCAN": {"on_each_member's_sign": {"agree": 6, "disagree": 0}, "on_each_pair's_order": {"agree": 13, "disagree": 0, "too_close_to_tell": 2}, "mean_difference": -0.75, "mean_absolute_difference_as_percent_of_the_mean_size": 6.0, "mean_absolute_difference_in_changes_between_members_as_percent_of_their_mean_size": 20.4}, "LDA against r²SCAN": {"on_each_member's_sign": {"agree": 6, "disagree": 0}, "on_each_pair's_order": {"agree": 12, "disagree": 0, "too_close_to_tell": 3}, "mean_difference": -1.13, "mean_absolute_difference_as_percent_of_the_mean_size": 6.8, "mean_absolute_difference_in_changes_between_members_as_percent_of_their_mean_size": 24.0}}}]}